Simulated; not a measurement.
{"material": "ScNi₅ on AlN(0001)", "family": "contacts to nitride semiconductors", "design": {"semiconductor": "AlN", "face": "(0001)", "contact": "ScNi5"}, "name": "ScNi₅ on AlN(0001)", "semiconductor": "AlN", "semiconductor_face": "(0001)", "contact": "ScNi5", "contact_structure": "relaxed from COD 1523295", "contact_space_group": "P6/mmm", "spin": "collinear, started from parallel moments", "terminating_element": null, "segregated_element": null, "method": "Periodic cells of alternating semiconductor and contact, each with two interfaces and its own orientation of the contact, which takes the strain. The learned potential PET-MAD chose each cell's endings and arrangement. Our DFT code then relaxed all but the semiconductor's middle in r²SCAN (PAW, 480 eV). A barrier joins r²SCAN's Fermi level to the bulk's HSE06 band edges through the electrostatic potential in that middle, with spin–orbit coupling in the valence edge. It is the named face's, and the interface energy is the mean of that face's and the opposite one's. The interface energy is against the bulk semiconductor and the strained contact, whose strain energy is r²SCAN's, at the chemical potentials given, which are in the middle of any range that is left free, and against the pure element for any added atoms. What any stress in that crystal adds to their difference is taken out. The comparison with measurements doesn't test that strain energy. The interface energy with no reservoir has each cell at the potentials that favour it least, of those that the two crystals allow. A relaxation has settled once its forces are under 0.12 eV/Å and the next step promises under 0.03 eV, or once they are under 0.35 eV/Å and two steps have gained under 0.03 eV.", "check_against_measurements": {"summary": "This method failed its comparison with measurements on such contacts. Against published electron barriers of 13 contacts on GaN and AlN, it was 1.16 eV off (root mean square), though studies of n-type and p-type layers differ by more than that among themselves. Within one study, the difference between two contacts was 1.00 eV off, which is worse than the 0.42 eV of predicting none. AlGaN₂, BN, most compounds and interface energies are unchecked. That comparison came before the search was made to favour stoichiometric faces, and a rerun of most of its cases was still worse than predicting none. The calculated gaps of GaN and AlN are 3.15 and 5.61 eV, against a measured 3.43 (Liu et al., MRS Proceedings) and 6.02 (Physical Review B 82, 075208, 2010). So these values are this method's, and aren't known to be a real contact's.", "properties": {}}, "notes": ["on this polar face the barrier is rough, as the potential's slope in the semiconductor's middle is followed in a straight line to the face", "every interface is clean and at 0 K; the search lets the outer 3 to 4 Å of each crystal mix, which for a reactive metal can take up most or all of the contact, as that may be only 11 Å thick", "the search is short and can miss the lowest arrangement, and the barriers have no image lowering or band bending", "the k-mesh is shifted to leave out the zone's centre, so states at a band's very edge aren't sampled; a negative barrier means that the Fermi level lies in the band, and its size is rough", "VASP supplied the band edges' small steps from the k-mesh to the true extrema, and the spin–orbit shift", "in choosing the cells, any more or less N than a stoichiometric face has was priced at whichever end of the semiconductor's range of chemical potentials favours it least", "the search could add or remove outer atoms, so the element that meets the contact needn't be the one that usually ends this face"], "caution": "Some of these results are doubtful; see the notes after them.", "electron_barrier_eV": 3.13, "hole_barrier_eV": 2.48, "hse06_band_gap_eV": 5.61, "interface_energy_J_per_m2": 1.43, "interface_energy_with_no_reservoir_J_per_m2": 1.72, "values_are": "means over the cells", "cells_without_a_result": 0, "barrier_standard_error_eV": 0.16, "barrier_standard_error_is": "from the 0.27 eV by which such a contact's cells usually scatter", "chemical_potentials_against_the_elements_eV": {"Al": -1.63, "N": -1.63, "Sc": -0.8, "Ni": -0.16}, "cells": [{"contact_face": "(0001)", "contact_strains_percent": [-0.9, -0.9], "area_angstrom2": 75.2, "formula": "Al81N81Ni65Sc18", "electron_barrier_eV": 3.3, "hole_barrier_eV": 2.31, "interface_energy_J_per_m2": 1.31, "rough_electron_barrier_at_the_opposite_face_eV": 2.2, "k_mesh": [4, 4, 1], "largest_force_eV_per_angstrom": 0.018, "relaxation_settled": true, "thickest_mixed_layer_angstrom": 1.9, "contact_atoms": 83, "contact_atoms_over_3.6_angstrom_from_the_semiconductors": 57, "structure_from_the_learned_potential": {"lattice_angstrom": [[9.318, 0.0, 0.0], [-4.659, 8.069, 0.0], [1.667, -0.355, 36.622]], "species": ["Ni", "Ni", "Ni", "Ni", "Ni", "Ni", "Ni", "Ni", "Ni", "Ni", "Ni", "Ni", "Sc", "Sc", "Sc", "Sc", "Ni", "Ni", "Ni", "Ni", "Ni", "Sc", "Sc", "N", "N", "N", "N", "N", "N", "N", "N", "N", "Al", "Al", "Al", "Al", "Al", "Al", "Al", "Al", "Al", "N", "N", "N", "N", "N", "N", "N", "N", "N", "Al", "Al", "Al", "Al", "Al", "Al", "Al", "Al", "Al", "N", "N", "N", "N", "N", "N", "N", "N", "N", "Al", "Al", "Al", "Al", "Al", "Al", "Al", "Al", "Al", "N", "N", "N", "N", "N", "N", "N", "N", "N", "Al", "Al", "Al", "Al", "Al", "Al", "Al", "Al", "Al", "N", "N", "N", "N", "N", "N", "N", "N", "N", "Al", "Al", "Al", "Al", "Al", "Al", "Al", "Al", "Al", "N", "N", "N", "N", "N", "N", "N", "N", "N", "Al", "Al", "Al", "Al", "Al", "Al", "Al", "Al", "Al", "N", "N", "N", "N", "N", "N", "N", "N", "N", "Al", "Al", "Al", "Al", "Al", "Al", "Al", "Al", "Al", "N", "N", "N", "N", "N", "N", "N", "N", "N", "Al", "Al", "Al", "Al", "Al", "Al", "Al", "Al", "Al", "N", "N", "N", "N", "N", "N", "N", "N", "N", "Al", "Al", "Al", "Al", "Al", "Al", "Al", "Al", "Sc", "Ni", "Ni", "Ni", "Ni", "Ni", "Al", "Ni", "Ni", "Sc", "Sc", "Sc", "Ni", "Ni", "Ni", "Ni", "Ni", "Ni", "Ni", "Ni", "Ni", "Ni", "Ni", "Ni", "Ni", "Sc", "Sc", "Sc", "Sc", "Ni", "Ni", "Ni", "Ni", "Ni", "Ni", "Ni", "Ni", "Ni", "Ni", "Ni", "Ni", "Ni", "Ni", "Ni", "Ni", "Ni", "Ni", "Ni", "Ni", "Sc", "Sc", "Sc", "Sc", "Ni", "Ni", "Ni", "Ni", "Ni", "Ni", "Ni", "Ni"], "cartesian_positions_angstrom": [[4.31, 3.329, -14.189], [5.479, 5.353, -14.188], [3.158, 5.344, -14.194], [0.826, 5.368, -14.181], [1.97, 7.35, -14.177], [-0.339, 3.347, -14.129], [7.796, 1.301, -14.134], [-1.519, 5.345, -14.125], [5.474, 1.32, -14.126], [0.787, 1.331, -14.11], [3.12, 1.352, -14.017], [-2.722, 7.371, -14.017], [1.809, 3.424, -12.776], [4.146, 7.476, -12.775], [-0.374, 7.38, -12.783], [7.165, 3.03, -12.409], [-2.68, 5.79, -12.112], [4.51, 2.11, -12.112], [6.413, 0.399, -12.065], [-0.247, 4.998, -12.062], [2.163, 5.919, -12.079], [4.46, 4.594, -11.934], [1.777, 0.763, -11.71], [1.582, 2.611, -10.456], [0.08, 0.009, -10.456], [7.735, 2.704, -10.323], [-1.554, 8.067, -10.298], [3.138, 5.358, -10.296], [4.652, 2.783, -10.25], [6.124, 5.334, -10.251], [-0.019, 5.372, -10.214], [6.207, 0.016, -10.216], [-0.05, 1.819, -9.753], [1.548, 4.442, -9.743], [3.136, 7.192, -9.743], [6.206, 1.824, -9.683], [-1.585, 4.467, -9.683], [0.008, 7.166, -9.659], [3.159, 1.831, -9.631], [-3.116, 7.103, -9.631], [4.65, 4.484, -9.441], [0.002, 1.791, -7.845], [1.561, 4.462, -7.828], [3.127, 7.174, -7.828], [6.202, 1.804, -7.78], [-1.568, 4.484, -7.779], [-3.108, 7.166, -7.768], [3.11, 1.796, -7.768], [0.001, 7.171, -7.777], [4.652, 4.486, -7.645], [0.002, 5.367, -7.197], [6.222, 0.002, -7.197], [7.765, 2.688, -7.189], [1.543, 2.686, -7.182], [-0.003, 0.009, -7.182], [-1.547, 8.064, -7.165], [3.072, 5.398, -7.151], [4.664, 2.667, -7.114], [-3.085, 5.385, -7.114], [-0.0, 0.003, -5.292], [-1.548, 2.686, -5.293], [-3.101, 5.383, -5.249], [3.105, -0.001, -5.281], [1.549, 2.687, -5.292], [0.003, 5.374, -5.297], [6.217, -0.001, -5.297], [4.657, 2.682, -5.249], [3.093, 5.386, -5.272], [3.104, 7.178, -4.672], [6.218, 1.788, -4.672], [4.653, 4.485, -4.67], [-3.106, 7.178, -4.668], [-0.002, 1.793, -4.674], [-1.546, 4.478, -4.672], [0.005, 7.169, -4.683], [3.1, 1.79, -4.668], [1.547, 4.48, -4.672], [3.106, 7.173, -2.781], [6.212, 1.793, -2.781], [4.659, 4.483, -2.781], [-3.106, 7.173, -2.781], [0.0, 1.793, -2.781], [-1.553, 4.483, -2.781], [0.0, 7.173, -2.781], [3.106, 1.793, -2.781], [1.553, 4.483, -2.781], [0.0, 0.0, -2.193], [-1.553, 2.69, -2.193], [-3.106, 5.38, -2.193], [3.106, 0.0, -2.193], [1.553, 2.69, -2.193], [0.0, 5.38, -2.193], [6.212, 0.0, -2.193], [4.659, 2.69, -2.193], [3.106, 5.38, -2.193], [0.0, 0.0, -0.294], [-1.553, 2.69, -0.294], [-3.106, 5.38, -0.294], [3.106, 0.0, -0.294], [1.553, 2.69, -0.294], [0.0, 5.38, -0.294], [6.212, 0.0, -0.294], [4.659, 2.69, -0.294], [3.106, 5.38, -0.294], [3.106, 7.173, 0.294], [6.212, 1.793, 0.294], [4.659, 4.483, 0.294], [-3.106, 7.173, 0.294], [0.0, 1.793, 0.294], [-1.553, 4.483, 0.294], [0.0, 7.173, 0.294], [3.106, 1.793, 0.294], [1.553, 4.483, 0.294], [3.106, 7.173, 2.193], [6.212, 1.793, 2.193], [4.659, 4.483, 2.193], [-3.106, 7.173, 2.193], [0.0, 1.793, 2.193], [-1.553, 4.483, 2.193], [0.0, 7.173, 2.193], [3.106, 1.793, 2.193], [1.553, 4.483, 2.193], [0.0, 0.0, 2.781], [-1.553, 2.69, 2.781], [-3.106, 5.38, 2.781], [3.106, 0.0, 2.781], [1.553, 2.69, 2.781], [0.0, 5.38, 2.781], [6.212, 0.0, 2.781], [4.659, 2.69, 2.781], [3.106, 5.38, 2.781], [-0.003, 0.002, 4.684], [-1.555, 2.689, 4.685], [-3.105, 5.376, 4.684], [3.104, -0.001, 4.679], [1.552, 2.69, 4.685], [-0.001, 5.38, 4.685], [6.212, 0.005, 4.688], [4.664, 2.688, 4.688], [3.109, 5.381, 4.685], [3.104, 7.175, 5.271], [6.216, 1.796, 5.284], [4.66, 4.481, 5.271], [-3.109, 7.172, 5.257], [-0.004, 1.796, 5.271], [-1.553, 4.479, 5.271], [-0.001, 7.175, 5.262], [3.108, 1.792, 5.262], [1.555, 4.485, 5.263], [-3.112, 7.17, 7.152], [-0.002, 7.177, 7.164], [3.107, 1.791, 7.163], [1.56, 4.489, 7.17], [4.658, 4.477, 7.18], [-0.003, 1.8, 7.179], [3.1, 7.177, 7.18], [-1.548, 4.478, 7.18], [6.221, 1.8, 7.213], [1.558, 2.693, 7.733], [0.004, 5.385, 7.736], [-1.567, 8.062, 7.738], [-3.102, 5.387, 7.75], [-4.652, 8.07, 7.751], [3.111, 5.384, 7.748], [1.542, 8.068, 7.762], [4.65, 2.683, 7.763], [-1.54, 2.698, 7.799], [3.115, 0.007, 9.626], [6.217, 5.323, 9.632], [9.272, 0.034, 9.634], [1.569, 2.698, 9.641], [0.014, 5.394, 9.648], [3.127, 5.394, 9.679], [1.518, 8.059, 9.698], [4.629, 2.666, 9.7], [-1.518, 2.71, 9.772], [4.694, 4.455, 10.227], [3.099, 7.219, 10.229], [1.561, 4.49, 10.251], [3.073, 1.744, 10.266], [-0.057, 7.177, 10.27], [0.05, 1.774, 10.29], [-1.547, 4.534, 10.293], [6.211, 1.795, 10.319], [-3.12, 7.164, 10.659], [3.556, 0.239, 12.516], [5.934, 4.552, 12.532], [8.469, 0.148, 12.533], [1.321, 1.533, 12.545], [-1.116, 5.737, 12.545], [3.845, 5.787, 12.59], [1.28, 4.286, 12.645], [5.912, 1.58, 12.675], [-1.069, 2.953, 13.025], [3.661, 2.921, 13.152], [1.267, 7.043, 13.161], [-3.274, 7.06, 13.382], [0.162, 0.949, 14.577], [-2.185, 5.012, 14.576], [5.986, 2.99, 14.582], [2.483, 4.996, 14.573], [2.471, 0.944, 14.597], [7.157, 0.964, 14.59], [-1.034, 7.016, 14.6], [0.132, 4.989, 14.6], [1.302, 2.963, 14.612], [4.825, 5.005, 14.646], [3.662, 7.021, 14.643], [4.793, 0.953, 14.651], [-3.352, 7.002, 16.587], [-0.994, 2.983, 16.641], [1.316, 7.021, 16.665], [3.653, 2.976, 16.666], [-1.016, 5.686, 16.574], [1.332, 1.614, 16.581], [3.623, 5.66, 16.571], [5.987, 1.641, 16.567], [6.019, 4.303, 16.575], [8.314, 0.326, 16.575], [1.318, 4.327, 16.56], [3.618, 0.28, 16.598], [-2.167, 5.0, 18.546], [0.155, 0.966, 18.548], [2.481, 4.993, 18.531], [4.806, 0.962, 18.548], [-1.012, 7.02, 18.562], [1.319, 2.978, 18.537], [3.653, 7.017, 18.521], [5.982, 2.971, 18.547], [4.817, 4.993, 18.515], [7.14, 0.96, 18.542], [0.154, 4.997, 18.535], [2.483, 0.961, 18.582], [-3.332, 7.01, 20.34], [-1.023, 2.983, 20.397], [1.328, 7.006, 20.35], [3.656, 2.978, 20.341], [-0.975, 5.695, 20.522], [1.293, 1.655, 20.536], [3.648, 5.673, 20.475], [5.965, 1.588, 20.521], [5.977, 4.326, 20.493], [8.301, 0.288, 20.51], [1.31, 4.324, 20.51], [3.67, 0.279, 20.588]]}, "structure_relaxed_in_r2scan": {"lattice_angstrom": [[9.318, 0.0, 0.0], [-4.659, 8.069, 0.0], [1.661, -0.341, 36.672]], "species": ["Ni", "Ni", "Ni", "Ni", "Ni", "Ni", "Ni", "Ni", "Ni", "Ni", "Ni", "Ni", "Sc", "Sc", "Sc", "Sc", "Ni", "Ni", "Ni", "Ni", "Ni", "Sc", "Sc", "N", "N", "N", "N", "N", "N", "N", "N", "N", "Al", "Al", "Al", "Al", "Al", "Al", "Al", "Al", "Al", "N", "N", "N", "N", "N", "N", "N", "N", "N", "Al", "Al", "Al", "Al", "Al", "Al", "Al", "Al", "Al", "N", "N", "N", "N", "N", "N", "N", "N", "N", "Al", "Al", "Al", "Al", "Al", "Al", "Al", "Al", "Al", "N", "N", "N", "N", "N", "N", "N", "N", "N", "Al", "Al", "Al", "Al", "Al", "Al", "Al", "Al", "Al", "N", "N", "N", "N", "N", "N", "N", "N", "N", "Al", "Al", "Al", "Al", "Al", "Al", "Al", "Al", "Al", "N", "N", "N", "N", "N", "N", "N", "N", "N", "Al", "Al", "Al", "Al", "Al", "Al", "Al", "Al", "Al", "N", "N", "N", "N", "N", "N", "N", "N", "N", "Al", "Al", "Al", "Al", "Al", "Al", "Al", "Al", "Al", "N", "N", "N", "N", "N", "N", "N", "N", "N", "Al", "Al", "Al", "Al", "Al", "Al", "Al", "Al", "Al", "N", "N", "N", "N", "N", "N", "N", "N", "N", "Al", "Al", "Al", "Al", "Al", "Al", "Al", "Al", "Sc", "Ni", "Ni", "Ni", "Ni", "Ni", "Al", "Ni", "Ni", "Sc", "Sc", "Sc", "Ni", "Ni", "Ni", "Ni", "Ni", "Ni", "Ni", "Ni", "Ni", "Ni", "Ni", "Ni", "Ni", "Sc", "Sc", "Sc", "Sc", "Ni", "Ni", "Ni", "Ni", "Ni", "Ni", "Ni", "Ni", "Ni", "Ni", "Ni", "Ni", "Ni", "Ni", "Ni", "Ni", "Ni", "Ni", "Ni", "Ni", "Sc", "Sc", "Sc", "Sc", "Ni", "Ni", "Ni", "Ni", "Ni", "Ni", "Ni", "Ni"], "cartesian_positions_angstrom": [[4.313, 3.322, -14.187], [5.491, 5.359, -14.186], [3.168, 5.343, -14.196], [0.837, 5.359, -14.185], [1.988, 7.352, -14.182], [-0.313, 3.339, -14.134], [7.82, 1.291, -14.137], [-1.505, 5.325, -14.114], [5.502, 1.326, -14.117], [0.815, 1.321, -14.11], [3.146, 1.346, -14.005], [-2.697, 7.358, -14.007], [1.816, 3.412, -12.758], [4.165, 7.48, -12.76], [-0.326, 7.359, -12.829], [7.203, 3.012, -12.391], [-2.676, 5.788, -12.1], [4.521, 2.112, -12.101], [6.432, 0.383, -12.04], [-0.221, 4.997, -12.04], [2.197, 5.904, -12.054], [4.481, 4.584, -11.952], [1.813, 0.745, -11.716], [1.581, 2.619, -10.429], [0.075, 0.011, -10.429], [7.729, 2.71, -10.295], [-1.55, 8.068, -10.25], [3.135, 5.362, -10.273], [4.654, 2.78, -10.215], [6.131, 5.338, -10.215], [-0.018, 5.372, -10.187], [6.209, 0.019, -10.186], [-0.046, 1.82, -9.762], [1.551, 4.446, -9.744], [3.137, 7.193, -9.744], [6.2, 1.824, -9.683], [-1.585, 4.478, -9.683], [0.01, 7.167, -9.655], [3.159, 1.836, -9.632], [-3.117, 7.105, -9.631], [4.645, 4.491, -9.445], [0.001, 1.792, -7.831], [1.561, 4.463, -7.809], [3.127, 7.176, -7.809], [6.204, 1.806, -7.762], [-1.568, 4.484, -7.762], [-3.11, 7.17, -7.753], [3.106, 1.798, -7.753], [0.002, 7.172, -7.756], [4.65, 4.488, -7.635], [0.002, 5.368, -7.2], [6.223, 0.004, -7.2], [7.766, 2.689, -7.192], [1.541, 2.687, -7.183], [-0.003, 0.011, -7.183], [-1.548, 8.066, -7.17], [3.074, 5.398, -7.156], [4.663, 2.671, -7.123], [-3.088, 5.386, -7.123], [-0.001, 0.005, -5.283], [-1.549, 2.687, -5.285], [-3.101, 5.384, -5.246], [3.105, 0.0, -5.274], [1.548, 2.688, -5.283], [0.003, 5.375, -5.289], [6.217, -0.0, -5.289], [4.657, 2.683, -5.246], [3.092, 5.388, -5.265], [3.104, 7.179, -4.677], [6.218, 1.788, -4.678], [4.653, 4.486, -4.676], [-3.106, 7.179, -4.673], [-0.002, 1.794, -4.678], [-1.546, 4.48, -4.678], [0.005, 7.17, -4.688], [3.1, 1.79, -4.673], [1.546, 4.482, -4.677], [3.106, 7.173, -2.781], [6.212, 1.793, -2.781], [4.659, 4.483, -2.781], [-3.106, 7.173, -2.781], [0.0, 1.793, -2.781], [-1.553, 4.483, -2.781], [0.0, 7.173, -2.781], [3.106, 1.793, -2.781], [1.553, 4.483, -2.781], [0.0, 0.0, -2.193], [-1.553, 2.69, -2.193], [-3.106, 5.38, -2.193], [3.106, 0.0, -2.193], [1.553, 2.69, -2.193], [0.0, 5.38, -2.193], [6.212, 0.0, -2.193], [4.659, 2.69, -2.193], [3.106, 5.38, -2.193], [0.0, 0.0, -0.294], [-1.553, 2.69, -0.294], [-3.106, 5.38, -0.294], [3.106, 0.0, -0.294], [1.553, 2.69, -0.294], [0.0, 5.38, -0.294], [6.212, 0.0, -0.294], [4.659, 2.69, -0.294], [3.106, 5.38, -0.294], [3.106, 7.173, 0.294], [6.212, 1.793, 0.294], [4.659, 4.483, 0.294], [-3.106, 7.173, 0.294], [0.0, 1.793, 0.294], [-1.553, 4.483, 0.294], [0.0, 7.173, 0.294], [3.106, 1.793, 0.294], [1.553, 4.483, 0.294], [3.106, 7.173, 2.193], [6.212, 1.793, 2.193], [4.659, 4.483, 2.193], [-3.106, 7.173, 2.193], [0.0, 1.793, 2.193], [-1.553, 4.483, 2.193], [0.0, 7.173, 2.193], [3.106, 1.793, 2.193], [1.553, 4.483, 2.193], [0.0, 0.0, 2.781], [-1.553, 2.69, 2.781], [-3.106, 5.38, 2.781], [3.106, 0.0, 2.781], [1.553, 2.69, 2.781], [0.0, 5.38, 2.781], [6.212, 0.0, 2.781], [4.659, 2.69, 2.781], [3.106, 5.38, 2.781], [-0.004, 0.001, 4.677], [-1.557, 2.687, 4.678], [-3.106, 5.375, 4.677], [3.103, -0.002, 4.672], [1.551, 2.689, 4.677], [-0.002, 5.378, 4.677], [6.211, 0.004, 4.681], [4.662, 2.686, 4.68], [3.108, 5.38, 4.677], [3.103, 7.174, 5.275], [6.215, 1.794, 5.291], [4.659, 4.479, 5.276], [-3.11, 7.17, 5.265], [-0.005, 1.795, 5.275], [-1.554, 4.477, 5.276], [-0.001, 7.174, 5.268], [3.106, 1.791, 5.267], [1.555, 4.484, 5.267], [-3.114, 7.167, 7.153], [-0.005, 7.174, 7.159], [3.105, 1.787, 7.158], [1.559, 4.486, 7.16], [4.657, 4.473, 7.174], [-0.006, 1.798, 7.172], [3.098, 7.175, 7.174], [-1.55, 4.474, 7.173], [6.218, 1.796, 7.207], [1.556, 2.69, 7.744], [0.002, 5.381, 7.746], [-1.567, 8.061, 7.752], [-3.104, 5.38, 7.763], [-4.656, 8.07, 7.762], [3.11, 5.381, 7.759], [1.54, 8.062, 7.78], [4.646, 2.68, 7.78], [-1.544, 2.694, 7.814], [3.119, 0.008, 9.626], [6.218, 5.317, 9.636], [9.268, 0.034, 9.636], [1.566, 2.7, 9.63], [0.015, 5.386, 9.635], [3.123, 5.389, 9.668], [1.519, 8.054, 9.696], [4.628, 2.665, 9.695], [-1.529, 2.701, 9.762], [4.684, 4.451, 10.247], [3.094, 7.209, 10.247], [1.558, 4.485, 10.275], [3.069, 1.75, 10.283], [-0.055, 7.165, 10.28], [0.05, 1.781, 10.306], [-1.539, 4.527, 10.309], [6.202, 1.787, 10.344], [-3.122, 7.162, 10.642], [3.547, 0.24, 12.564], [5.923, 4.547, 12.565], [8.478, 0.141, 12.563], [1.325, 1.527, 12.569], [-1.118, 5.74, 12.569], [3.808, 5.768, 12.578], [1.361, 4.343, 12.665], [5.948, 1.625, 12.704], [-1.036, 2.972, 13.076], [3.678, 2.936, 13.188], [1.291, 7.069, 13.182], [-3.278, 7.056, 13.427], [0.171, 0.971, 14.608], [-2.17, 5.018, 14.606], [6.001, 3.0, 14.629], [2.499, 5.014, 14.626], [2.481, 0.955, 14.616], [7.169, 0.974, 14.626], [-1.022, 7.022, 14.619], [0.146, 5.004, 14.621], [1.321, 2.979, 14.63], [4.832, 5.007, 14.676], [3.676, 7.031, 14.666], [4.81, 0.966, 14.671], [-3.342, 7.017, 16.593], [-0.99, 2.993, 16.651], [1.325, 7.032, 16.666], [3.662, 2.986, 16.685], [-1.006, 5.701, 16.61], [1.349, 1.624, 16.618], [3.645, 5.676, 16.612], [5.993, 1.642, 16.61], [6.024, 4.323, 16.618], [8.325, 0.328, 16.612], [1.319, 4.338, 16.596], [3.631, 0.29, 16.627], [-2.154, 5.008, 18.588], [0.165, 0.976, 18.584], [2.494, 4.998, 18.563], [4.815, 0.973, 18.585], [-1.006, 7.028, 18.598], [1.33, 2.988, 18.575], [3.664, 7.028, 18.56], [5.99, 2.981, 18.588], [4.828, 5.004, 18.56], [7.152, 0.971, 18.574], [0.165, 5.008, 18.568], [2.494, 0.97, 18.612], [-3.326, 7.02, 20.362], [-1.02, 2.996, 20.438], [1.34, 7.016, 20.345], [3.664, 2.988, 20.372], [-0.949, 5.709, 20.577], [1.31, 1.657, 20.579], [3.654, 5.684, 20.525], [5.981, 1.581, 20.573], [5.986, 4.337, 20.545], [8.306, 0.305, 20.563], [1.309, 4.337, 20.56], [3.677, 0.286, 20.636]]}}, {"contact_face": "(0001)", "contact_strains_percent": [0.9, 0.9], "area_angstrom2": 58.5, "formula": "Al63N63Ni49Sc13", "electron_barrier_eV": 3.08, "hole_barrier_eV": 2.53, "interface_energy_J_per_m2": 1.41, "rough_electron_barrier_at_the_opposite_face_eV": 2.47, "k_mesh": [4, 4, 1], "largest_force_eV_per_angstrom": 0.101, "relaxation_settled": true, "thickest_mixed_layer_angstrom": 0.0, "contact_atoms": 62, "contact_atoms_over_3.6_angstrom_from_the_semiconductors": 45, "structure_from_the_learned_potential": {"lattice_angstrom": [[-1.553, 8.069, 0.0], [-6.212, -5.38, 0.0], [3.191, -1.332, 36.337]], "species": ["Ni", "Ni", "Ni", "Ni", "Ni", "Ni", "Ni", "Ni", "Ni", "Sc", "Sc", "Sc", "Ni", "Ni", "Ni", "Ni", "Sc", "N", "N", "N", "N", "N", "N", "N", "Al", "Al", "Al", "Al", "Al", "Al", "Al", "N", "N", "N", "N", "N", "N", "N", "Al", "Al", "Al", "Al", "Al", "Al", "Al", "N", "N", "N", "N", "N", "N", "N", "Al", "Al", "Al", "Al", "Al", "Al", "Al", "N", "N", "N", "N", "N", "N", "N", "Al", "Al", "Al", "Al", "Al", "Al", "Al", "N", "N", "N", "N", "N", "N", "N", "Al", "Al", "Al", "Al", "Al", "Al", "Al", "N", "N", "N", "N", "N", "N", "N", "Al", "Al", "Al", "Al", "Al", "Al", "Al", "N", "N", "N", "N", "N", "N", "N", "Al", "Al", "Al", "Al", "Al", "Al", "Al", "N", "N", "N", "N", "N", "N", "N", "Al", "Al", "Al", "Al", "Al", "Al", "Al", "N", "N", "N", "N", "N", "N", "N", "Al", "Al", "Al", "Al", "Al", "Al", "Al", "Ni", "Ni", "Ni", "Ni", "Ni", "Ni", "Sc", "Sc", "Sc", "Ni", "Ni", "Ni", "Ni", "Ni", "Ni", "Ni", "Ni", "Ni", "Sc", "Sc", "Sc", "Ni", "Ni", "Ni", "Ni", "Ni", "Ni", "Ni", "Ni", "Ni", "Ni", "Ni", "Ni", "Ni", "Ni", "Ni", "Sc", "Sc", "Sc", "Ni", "Ni", "Ni", "Ni", "Ni", "Ni"], "cartesian_positions_angstrom": [[-3.492, -0.035, -14.115], [-5.023, 1.747, -14.105], [-4.192, 4.004, -14.094], [-1.143, 0.434, -14.077], [-3.465, 6.275, -14.075], [-1.87, 4.481, -14.058], [-6.521, 3.527, -14.054], [-6.483, -2.729, -14.023], [-5.784, -0.485, -13.996], [-4.337, -2.429, -12.51], [-2.164, 2.529, -12.406], [-1.296, 6.488, -12.412], [-2.31, -0.327, -12.124], [-5.075, 3.101, -12.117], [-3.35, 5.009, -12.089], [-6.197, -4.549, -12.058], [-4.641, 0.694, -11.734], [-6.173, 0.056, -10.347], [-4.658, -2.681, -10.315], [-1.57, 2.688, -10.304], [-1.563, 8.056, -10.291], [-3.152, 0.009, -10.281], [-4.644, 2.6, -10.27], [-3.081, 5.376, -10.24], [-1.518, 4.475, -9.728], [-4.66, 4.462, -9.718], [-6.219, -3.562, -9.703], [-1.569, -0.901, -9.68], [-6.242, 1.824, -9.615], [-4.676, -0.965, -9.596], [-3.055, 1.811, -9.591], [-1.534, 4.485, -7.811], [-4.66, 4.469, -7.804], [-6.213, -3.587, -7.794], [-1.561, -0.893, -7.788], [-6.221, 1.796, -7.754], [-4.664, -0.9, -7.748], [-3.103, 1.789, -7.74], [-3.102, 5.37, -7.203], [-4.656, -2.711, -7.171], [-1.539, 2.701, -7.171], [-0.015, 0.008, -7.167], [-6.222, 0.001, -7.155], [-4.662, 2.695, -7.157], [-3.103, -0.007, -7.149], [-4.658, -2.695, -5.281], [-6.214, -0.001, -5.273], [-3.106, -0.004, -5.269], [-4.66, 2.69, -5.273], [-0.005, 0.001, -5.279], [-1.55, 2.692, -5.281], [-3.105, 5.376, -5.297], [-6.212, -3.587, -4.674], [-1.556, 4.483, -4.675], [-4.661, -0.901, -4.674], [-6.215, 1.794, -4.674], [-1.553, -0.903, -4.676], [-3.104, 1.794, -4.675], [-4.656, 4.483, -4.676], [-6.212, -3.586, -2.781], [-1.553, 4.483, -2.781], [-4.659, -0.897, -2.781], [-6.212, 1.793, -2.781], [-1.553, -0.897, -2.781], [-3.106, 1.793, -2.781], [-4.659, 4.483, -2.781], [-4.659, -2.69, -2.193], [-6.212, 0.0, -2.193], [-3.106, 0.0, -2.193], [-4.659, 2.69, -2.193], [0.0, 0.0, -2.193], [-1.553, 2.69, -2.193], [-3.106, 5.38, -2.193], [-4.659, -2.69, -0.294], [-6.212, 0.0, -0.294], [-3.106, 0.0, -0.294], [-4.659, 2.69, -0.294], [0.0, 0.0, -0.294], [-1.553, 2.69, -0.294], [-3.106, 5.38, -0.294], [-6.212, -3.586, 0.294], [-1.553, 4.483, 0.294], [-4.659, -0.897, 0.294], [-6.212, 1.793, 0.294], [-1.553, -0.897, 0.294], [-3.106, 1.793, 0.294], [-4.659, 4.483, 0.294], [-6.212, -3.586, 2.193], [-1.553, 4.483, 2.193], [-4.659, -0.897, 2.193], [-6.212, 1.793, 2.193], [-1.553, -0.897, 2.193], [-3.106, 1.793, 2.193], [-4.659, 4.483, 2.193], [-4.659, -2.69, 2.781], [-6.212, 0.0, 2.781], [-3.106, 0.0, 2.781], [-4.659, 2.69, 2.781], [0.0, 0.0, 2.781], [-1.553, 2.69, 2.781], [-3.106, 5.38, 2.781], [-4.655, -2.695, 4.687], [-6.209, 0.006, 4.688], [-3.102, 0.001, 4.686], [-4.659, 2.69, 4.684], [-0.001, -0.004, 4.686], [-1.559, 2.69, 4.687], [-3.109, 5.383, 4.686], [-6.215, -3.59, 5.255], [-1.555, 4.488, 5.255], [-4.654, -0.897, 5.255], [-6.21, 1.804, 5.272], [-1.553, -0.896, 5.277], [-3.115, 1.791, 5.271], [-4.652, 4.477, 5.271], [-6.221, -3.587, 7.155], [-4.652, -0.903, 7.155], [-1.549, 4.493, 7.154], [-3.126, 1.788, 7.192], [-4.643, 4.47, 7.192], [-6.206, 1.815, 7.193], [-1.552, -0.896, 7.199], [-4.66, -2.701, 7.708], [-6.201, 0.006, 7.707], [-1.562, 2.698, 7.708], [-3.116, -0.009, 7.768], [-3.091, 5.377, 7.768], [-6.215, -5.363, 7.77], [-4.658, 2.692, 7.798], [-6.171, 0.015, 9.602], [-4.669, -2.734, 9.604], [-1.586, 2.72, 9.603], [-3.064, 5.364, 9.7], [-3.145, -0.026, 9.699], [-6.218, -5.333, 9.702], [-4.66, 2.689, 9.816], [-1.459, 4.497, 10.251], [-4.698, -0.987, 10.251], [-6.272, -3.508, 10.257], [-4.656, 4.532, 10.302], [-6.257, 1.77, 10.304], [-3.064, 1.766, 10.304], [-1.556, -0.894, 10.305], [-4.659, 2.681, 12.186], [-6.21, -1.808, 12.426], [-6.841, 0.724, 12.486], [-1.875, 1.75, 12.49], [-3.693, -2.527, 12.487], [-1.547, -0.923, 12.659], [-4.09, 0.068, 13.052], [-5.642, -4.585, 13.051], [-2.676, 4.453, 13.061], [-4.939, 4.009, 14.397], [-5.675, 1.758, 14.401], [-3.356, 2.243, 14.403], [-4.934, -2.265, 14.503], [-6.451, -0.483, 14.509], [-1.024, 2.689, 14.508], [-1.79, 0.448, 14.546], [-2.612, -1.81, 14.548], [-1.797, 6.676, 14.549], [-2.572, 4.477, 16.563], [-4.123, -0.035, 16.56], [-5.708, -4.51, 16.563], [-6.198, -1.816, 16.46], [-1.551, -0.92, 16.462], [-4.656, 2.675, 16.386], [-2.105, 1.818, 16.433], [-3.643, -2.776, 16.431], [-6.662, 0.893, 16.435], [-1.029, 2.671, 18.388], [-2.592, -1.828, 18.376], [-5.682, 1.786, 18.381], [-3.369, 2.226, 18.377], [-4.906, -2.273, 18.398], [-1.804, 6.706, 18.384], [-6.456, -0.463, 18.386], [-1.816, 0.43, 18.382], [-4.909, 4.006, 18.388], [-2.561, 4.459, 20.232], [-4.139, -0.018, 20.255], [-5.695, -4.512, 20.251], [-6.19, -1.802, 20.328], [-1.592, -0.939, 20.324], [-4.641, 2.673, 20.343], [-2.078, 1.792, 20.314], [-3.607, -2.736, 20.362], [-6.706, 0.89, 20.316]]}, "structure_relaxed_in_r2scan": {"lattice_angstrom": [[-1.553, 8.069, 0.0], [-6.212, -5.38, 0.0], [3.196, -1.296, 36.412]], "species": ["Ni", "Ni", "Ni", "Ni", "Ni", "Ni", "Ni", "Ni", "Ni", "Sc", "Sc", "Sc", "Ni", "Ni", "Ni", "Ni", "Sc", "N", "N", "N", "N", "N", "N", "N", "Al", "Al", "Al", "Al", "Al", "Al", "Al", "N", "N", "N", "N", "N", "N", "N", "Al", "Al", "Al", "Al", "Al", "Al", "Al", "N", "N", "N", "N", "N", "N", "N", "Al", "Al", "Al", "Al", "Al", "Al", "Al", "N", "N", "N", "N", "N", "N", "N", "Al", "Al", "Al", "Al", "Al", "Al", "Al", "N", "N", "N", "N", "N", "N", "N", "Al", "Al", "Al", "Al", "Al", "Al", "Al", "N", "N", "N", "N", "N", "N", "N", "Al", "Al", "Al", "Al", "Al", "Al", "Al", "N", "N", "N", "N", "N", "N", "N", "Al", "Al", "Al", "Al", "Al", "Al", "Al", "N", "N", "N", "N", "N", "N", "N", "Al", "Al", "Al", "Al", "Al", "Al", "Al", "N", "N", "N", "N", "N", "N", "N", "Al", "Al", "Al", "Al", "Al", "Al", "Al", "Ni", "Ni", "Ni", "Ni", "Ni", "Ni", "Sc", "Sc", "Sc", "Ni", "Ni", "Ni", "Ni", "Ni", "Ni", "Ni", "Ni", "Ni", "Sc", "Sc", "Sc", "Ni", "Ni", "Ni", "Ni", "Ni", "Ni", "Ni", "Ni", "Ni", "Ni", "Ni", "Ni", "Ni", "Ni", "Ni", "Sc", "Sc", "Sc", "Ni", "Ni", "Ni", "Ni", "Ni", "Ni"], "cartesian_positions_angstrom": [[-3.494, -0.067, -14.123], [-5.015, 1.721, -14.113], [-4.2, 3.974, -14.066], [-1.144, 0.392, -14.066], [-3.488, 6.241, -14.06], [-1.88, 4.465, -14.058], [-6.536, 3.475, -14.039], [-6.483, -2.766, -14.028], [-5.784, -0.524, -13.987], [-4.343, -2.483, -12.476], [-2.143, 2.538, -12.384], [-1.271, 6.486, -12.48], [-2.341, -0.354, -12.107], [-5.045, 3.042, -12.1], [-3.328, 5.014, -12.062], [-6.23, -4.591, -12.049], [-4.628, 0.664, -11.764], [-6.176, 0.054, -10.334], [-4.651, -2.672, -10.282], [-1.574, 2.69, -10.282], [-1.563, 8.068, -10.252], [-3.141, 0.009, -10.259], [-4.651, 2.614, -10.226], [-3.089, 5.373, -10.21], [-1.517, 4.482, -9.732], [-4.659, 4.46, -9.709], [-6.215, -3.56, -9.706], [-1.565, -0.898, -9.68], [-6.242, 1.819, -9.623], [-4.675, -0.952, -9.596], [-3.066, 1.809, -9.59], [-1.534, 4.487, -7.796], [-4.661, 4.473, -7.782], [-6.211, -3.58, -7.781], [-1.56, -0.892, -7.772], [-6.221, 1.796, -7.741], [-4.663, -0.894, -7.734], [-3.102, 1.792, -7.725], [-3.101, 5.373, -7.204], [-4.656, -2.705, -7.172], [-1.538, 2.704, -7.174], [-0.013, 0.011, -7.174], [-6.222, 0.003, -7.157], [-4.664, 2.696, -7.161], [-3.1, -0.005, -7.151], [-4.658, -2.692, -5.274], [-6.214, 0.002, -5.265], [-3.106, -0.002, -5.262], [-4.659, 2.691, -5.267], [-0.004, 0.004, -5.274], [-1.55, 2.694, -5.274], [-3.104, 5.377, -5.29], [-6.212, -3.585, -4.678], [-1.555, 4.485, -4.678], [-4.661, -0.899, -4.677], [-6.214, 1.797, -4.678], [-1.552, -0.901, -4.681], [-3.104, 1.795, -4.68], [-4.655, 4.485, -4.681], [-6.212, -3.586, -2.781], [-1.553, 4.483, -2.781], [-4.659, -0.897, -2.781], [-6.212, 1.793, -2.781], [-1.553, -0.897, -2.781], [-3.106, 1.793, -2.781], [-4.659, 4.483, -2.781], [-4.659, -2.69, -2.193], [-6.212, 0.0, -2.193], [-3.106, 0.0, -2.193], [-4.659, 2.69, -2.193], [0.0, 0.0, -2.193], [-1.553, 2.69, -2.193], [-3.106, 5.38, -2.193], [-4.659, -2.69, -0.294], [-6.212, 0.0, -0.294], [-3.106, 0.0, -0.294], [-4.659, 2.69, -0.294], [0.0, 0.0, -0.294], [-1.553, 2.69, -0.294], [-3.106, 5.38, -0.294], [-6.212, -3.586, 0.294], [-1.553, 4.483, 0.294], [-4.659, -0.897, 0.294], [-6.212, 1.793, 0.294], [-1.553, -0.897, 0.294], [-3.106, 1.793, 0.294], [-4.659, 4.483, 0.294], [-6.212, -3.586, 2.193], [-1.553, 4.483, 2.193], [-4.659, -0.897, 2.193], [-6.212, 1.793, 2.193], [-1.553, -0.897, 2.193], [-3.106, 1.793, 2.193], [-4.659, 4.483, 2.193], [-4.659, -2.69, 2.781], [-6.212, 0.0, 2.781], [-3.106, 0.0, 2.781], [-4.659, 2.69, 2.781], [0.0, 0.0, 2.781], [-1.553, 2.69, 2.781], [-3.106, 5.38, 2.781], [-4.656, -2.694, 4.68], [-6.209, 0.004, 4.68], [-3.101, -0.002, 4.678], [-4.659, 2.689, 4.677], [-0.003, -0.004, 4.678], [-1.557, 2.689, 4.68], [-3.107, 5.384, 4.679], [-6.214, -3.591, 5.264], [-1.555, 4.487, 5.264], [-4.654, -0.897, 5.264], [-6.212, 1.801, 5.276], [-1.553, -0.897, 5.289], [-3.112, 1.788, 5.275], [-4.651, 4.478, 5.275], [-6.218, -3.591, 7.155], [-4.653, -0.901, 7.155], [-1.552, 4.489, 7.155], [-3.119, 1.782, 7.177], [-4.643, 4.475, 7.177], [-6.214, 1.809, 7.178], [-1.552, -0.898, 7.202], [-4.657, -2.7, 7.727], [-6.204, 0.005, 7.729], [-1.561, 2.692, 7.728], [-3.116, -0.008, 7.792], [-3.094, 5.372, 7.791], [-6.212, -5.368, 7.792], [-4.658, 2.688, 7.789], [-6.182, 0.012, 9.61], [-4.662, -2.723, 9.606], [-1.578, 2.708, 9.608], [-3.072, 5.359, 9.709], [-3.138, -0.021, 9.709], [-6.21, -5.343, 9.71], [-4.658, 2.689, 9.72], [-1.467, 4.482, 10.268], [-4.7, -0.973, 10.272], [-6.254, -3.513, 10.271], [-4.664, 4.499, 10.312], [-6.223, 1.779, 10.318], [-3.087, 1.787, 10.317], [-1.552, -0.897, 10.34], [-4.663, 2.673, 12.375], [-6.203, -1.804, 12.467], [-6.769, 0.795, 12.547], [-1.975, 1.797, 12.545], [-3.688, -2.614, 12.537], [-1.54, -0.928, 12.704], [-4.082, 0.034, 13.119], [-5.684, -4.564, 13.116], [-2.653, 4.485, 13.124], [-4.936, 4.012, 14.487], [-5.672, 1.765, 14.495], [-3.36, 2.25, 14.494], [-4.936, -2.272, 14.542], [-6.449, -0.479, 14.553], [-1.029, 2.694, 14.55], [-1.795, 0.453, 14.599], [-2.618, -1.808, 14.6], [-1.794, 6.683, 14.6], [-2.576, 4.483, 16.634], [-4.12, -0.028, 16.628], [-5.717, -4.509, 16.634], [-6.196, -1.815, 16.51], [-1.556, -0.92, 16.519], [-4.659, 2.686, 16.469], [-2.095, 1.825, 16.497], [-3.657, -2.761, 16.497], [-6.668, 0.881, 16.498], [-1.028, 2.674, 18.453], [-2.596, -1.823, 18.451], [-5.687, 1.788, 18.446], [-3.369, 2.228, 18.443], [-4.91, -2.266, 18.472], [-1.806, 6.706, 18.455], [-6.458, -0.464, 18.446], [-1.817, 0.437, 18.455], [-4.911, 4.012, 18.464], [-2.569, 4.466, 20.326], [-4.136, -0.012, 20.325], [-5.705, -4.512, 20.343], [-6.204, -1.793, 20.412], [-1.588, -0.937, 20.398], [-4.643, 2.664, 20.424], [-2.078, 1.819, 20.397], [-3.624, -2.734, 20.439], [-6.697, 0.88, 20.395]]}}, {"contact_face": "(10-10)", "contact_strains_percent": [3.1, -0.9], "area_angstrom2": 75.2, "formula": "Al81N81Ni79Sc17", "electron_barrier_eV": 3.01, "hole_barrier_eV": 2.6, "interface_energy_J_per_m2": 1.57, "rough_electron_barrier_at_the_opposite_face_eV": 2.32, "k_mesh": [4, 4, 1], "largest_force_eV_per_angstrom": 0.09, "relaxation_settled": true, "thickest_mixed_layer_angstrom": 0.0, "contact_atoms": 96, "contact_atoms_over_3.6_angstrom_from_the_semiconductors": 70, "structure_from_the_learned_potential": {"lattice_angstrom": [[9.318, 0.0, 0.0], [-4.659, 8.069, 0.0], [1.593, 3.689, 38.843]], "species": ["Ni", "Ni", "Ni", "Ni", "Ni", "Ni", "Ni", "Ni", "Ni", "Ni", "Ni", "Ni", "Ni", "Ni", "Ni", "Ni", "Sc", "Sc", "Sc", "Ni", "Ni", "Ni", "Sc", "Sc", "N", "N", "N", "N", "N", "N", "N", "N", "N", "Al", "Al", "Al", "Al", "Al", "Al", "Al", "Al", "Al", "N", "N", "N", "N", "N", "N", "N", "N", "N", "Al", "Al", "Al", "Al", "Al", "Al", "Al", "Al", "Al", "N", "N", "N", "N", "N", "N", "N", "N", "N", "Al", "Al", "Al", "Al", "Al", "Al", "Al", "Al", "Al", "N", "N", "N", "N", "N", "N", "N", "N", "N", "Al", "Al", "Al", "Al", "Al", "Al", "Al", "Al", "Al", "N", "N", "N", "N", "N", "N", "N", "N", "N", "Al", "Al", "Al", "Al", "Al", "Al", "Al", "Al", "Al", "N", "N", "N", "N", "N", "N", "N", "N", "N", "Al", "Al", "Al", "Al", "Al", "Al", "Al", "Al", "Al", "N", "N", "N", "N", "N", "N", "N", "N", "N", "Al", "Al", "Al", "Al", "Al", "Al", "Al", "Al", "Al", "N", "N", "N", "N", "N", "N", "N", "N", "N", "Al", "Al", "Al", "Al", "Al", "Al", "Al", "Al", "Al", "N", "N", "N", "N", "N", "N", "N", "N", "N", "Al", "Al", "Al", "Al", "Al", "Al", "Al", "Al", "Al", "Ni", "Ni", "Ni", "Ni", "Ni", "Ni", "Ni", "Ni", "Ni", "Ni", "Ni", "Ni", "Ni", "Ni", "Ni", "Ni", "Ni", "Ni", "Ni", "Ni", "Sc", "Sc", "Sc", "Sc", "Ni", "Ni", "Ni", "Ni", "Ni", "Ni", "Ni", "Ni", "Ni", "Ni", "Ni", "Ni", "Ni", "Ni", "Ni", "Ni", "Sc", "Sc", "Sc", "Sc", "Ni", "Ni", "Ni", "Ni", "Ni", "Ni", "Ni", "Ni", "Ni", "Ni", "Ni", "Ni", "Ni", "Ni", "Ni", "Ni", "Ni", "Ni", "Ni", "Ni", "Sc", "Sc", "Sc", "Sc", "Ni", "Ni", "Ni", "Ni"], "cartesian_positions_angstrom": [[-1.297, 2.777, -14.95], [3.364, 6.839, -14.842], [-1.345, 6.834, -14.833], [3.318, 2.802, -14.712], [-0.158, 4.803, -14.252], [2.117, 0.778, -14.188], [-2.502, 4.766, -14.187], [6.789, 0.785, -14.149], [2.161, 4.849, -14.051], [4.497, 4.839, -14.025], [4.44, 0.768, -13.999], [-0.187, 0.792, -14.025], [1.027, 2.825, -13.584], [-3.611, 6.833, -13.567], [0.968, 6.819, -13.556], [5.585, 2.784, -13.497], [-1.429, 2.818, -12.392], [3.325, 6.814, -12.283], [-1.269, 6.507, -12.155], [0.726, 4.821, -12.114], [5.855, 4.938, -12.065], [5.77, 0.599, -12.051], [3.38, 3.463, -12.001], [1.375, 0.844, -11.774], [-1.623, 8.018, -10.402], [3.134, 5.393, -10.386], [-0.018, 5.409, -10.371], [1.599, 2.606, -10.358], [0.001, 0.008, -10.31], [6.247, 0.021, -10.273], [4.585, 2.717, -10.278], [-3.077, 5.368, -10.245], [-1.532, 2.703, -10.255], [1.562, 4.479, -9.736], [6.197, 1.846, -9.72], [0.035, 7.197, -9.701], [-1.534, 4.474, -9.669], [4.676, 4.499, -9.643], [3.143, 1.73, -9.625], [-3.138, 7.114, -9.619], [-0.038, 1.816, -9.612], [3.104, 7.192, -9.603], [1.557, 4.475, -7.833], [-0.004, 7.176, -7.813], [6.205, 1.805, -7.798], [-1.541, 4.492, -7.778], [4.655, 4.492, -7.761], [3.105, 1.766, -7.762], [-3.112, 7.166, -7.756], [3.104, 7.172, -7.753], [0.004, 1.792, -7.754], [0.01, 5.38, -7.185], [4.66, 2.688, -7.172], [6.2, 0.019, -7.177], [7.754, 2.696, -7.172], [1.559, 2.69, -7.169], [3.098, 5.372, -7.163], [-1.552, 8.051, -7.151], [6.218, 5.369, -7.153], [0.002, 0.001, -7.141], [0.0, -0.001, -5.267], [-1.554, 2.69, -5.282], [-3.104, 5.377, -5.272], [3.107, -0.008, -5.273], [1.555, 2.693, -5.284], [0.007, 5.38, -5.293], [6.207, 0.003, -5.287], [4.656, 2.689, -5.283], [3.101, 5.377, -5.28], [3.1, 7.173, -4.674], [6.21, 1.795, -4.674], [4.657, 4.481, -4.673], [-3.106, 7.169, -4.666], [-0.001, 1.796, -4.673], [-1.549, 4.483, -4.675], [0.003, 7.17, -4.671], [3.106, 1.791, -4.674], [1.552, 4.482, -4.67], [3.106, 7.173, -2.781], [6.212, 1.793, -2.781], [4.659, 4.483, -2.781], [-3.106, 7.173, -2.781], [0.0, 1.793, -2.781], [-1.553, 4.483, -2.781], [0.0, 7.173, -2.781], [3.106, 1.793, -2.781], [1.553, 4.483, -2.781], [0.0, 0.0, -2.193], [-1.553, 2.69, -2.193], [-3.106, 5.38, -2.193], [3.106, 0.0, -2.193], [1.553, 2.69, -2.193], [0.0, 5.38, -2.193], [6.212, 0.0, -2.193], [4.659, 2.69, -2.193], [3.106, 5.38, -2.193], [0.0, 0.0, -0.294], [-1.553, 2.69, -0.294], [-3.106, 5.38, -0.294], [3.106, 0.0, -0.294], [1.553, 2.69, -0.294], [0.0, 5.38, -0.294], [6.212, 0.0, -0.294], [4.659, 2.69, -0.294], [3.106, 5.38, -0.294], [3.106, 7.173, 0.294], [6.212, 1.793, 0.294], [4.659, 4.483, 0.294], [-3.106, 7.173, 0.294], [0.0, 1.793, 0.294], [-1.553, 4.483, 0.294], [0.0, 7.173, 0.294], [3.106, 1.793, 0.294], [1.553, 4.483, 0.294], [3.106, 7.173, 2.193], [6.212, 1.793, 2.193], [4.659, 4.483, 2.193], [-3.106, 7.173, 2.193], [0.0, 1.793, 2.193], [-1.553, 4.483, 2.193], [0.0, 7.173, 2.193], [3.106, 1.793, 2.193], [1.553, 4.483, 2.193], [0.0, 0.0, 2.781], [-1.553, 2.69, 2.781], [-3.106, 5.38, 2.781], [3.106, 0.0, 2.781], [1.553, 2.69, 2.781], [0.0, 5.38, 2.781], [6.212, 0.0, 2.781], [4.659, 2.69, 2.781], [3.106, 5.38, 2.781], [-0.001, 0.002, 4.686], [-1.553, 2.693, 4.685], [-3.102, 5.378, 4.686], [3.106, 0.001, 4.686], [1.554, 2.692, 4.685], [-0.0, 5.374, 4.682], [6.213, 0.001, 4.685], [4.658, 2.689, 4.688], [3.103, 5.381, 4.688], [3.106, 7.174, 5.268], [6.215, 1.795, 5.267], [4.659, 4.485, 5.263], [-3.108, 7.172, 5.261], [-0.0, 1.799, 5.266], [-1.55, 4.483, 5.279], [0.001, 7.165, 5.256], [3.102, 1.795, 5.27], [1.55, 4.483, 5.278], [0.003, 7.158, 7.153], [-3.109, 7.172, 7.166], [4.659, 4.488, 7.167], [-0.0, 1.804, 7.172], [6.217, 1.796, 7.178], [3.108, 7.179, 7.182], [3.1, 1.795, 7.184], [1.552, 4.484, 7.192], [-1.549, 4.484, 7.196], [-1.542, 8.053, 7.718], [1.536, 8.065, 7.731], [4.661, 2.698, 7.733], [0.007, 0.018, 7.735], [3.109, 5.381, 7.749], [6.209, 5.382, 7.749], [-1.546, 2.69, 7.772], [1.542, 2.694, 7.771], [0.003, 5.383, 7.789], [-1.531, 8.035, 9.618], [1.515, 8.056, 9.641], [4.657, 2.695, 9.645], [0.012, 0.03, 9.65], [3.123, 5.396, 9.668], [6.192, 5.39, 9.666], [-1.547, 2.682, 9.7], [1.541, 2.686, 9.704], [0.01, 5.379, 9.72], [3.126, 1.749, 10.174], [3.11, 7.223, 10.183], [6.172, 1.772, 10.234], [-3.111, 7.198, 10.241], [-1.576, 4.494, 10.307], [4.658, 4.474, 10.302], [1.582, 4.491, 10.328], [-0.007, 7.161, 10.382], [0.004, 1.786, 10.404], [7.359, 2.478, 12.18], [-2.005, 6.473, 12.301], [2.535, 2.497, 12.327], [2.572, 6.422, 12.352], [6.119, 0.429, 12.478], [3.761, 0.465, 12.499], [6.115, 4.467, 12.52], [8.424, 0.4, 12.522], [1.464, 0.428, 12.552], [3.744, 4.452, 12.628], [-0.896, 4.48, 12.693], [1.46, 4.468, 12.774], [4.964, 2.45, 13.069], [4.947, 6.473, 13.105], [0.275, 6.518, 13.163], [0.267, 2.424, 13.198], [4.954, 0.463, 14.546], [0.272, 0.405, 14.572], [4.978, 4.462, 14.576], [0.246, 4.476, 14.679], [7.248, 2.424, 14.648], [-2.056, 6.517, 14.72], [2.648, 2.405, 14.744], [2.627, 6.573, 14.755], [0.273, 2.445, 15.96], [4.962, 2.455, 15.978], [0.28, 6.498, 15.971], [4.951, 6.478, 15.978], [3.779, 0.441, 16.609], [8.441, 0.431, 16.622], [3.781, 4.466, 16.61], [-0.874, 4.472, 16.687], [1.448, 0.435, 16.608], [6.11, 0.436, 16.616], [1.449, 4.469, 16.666], [6.115, 4.469, 16.627], [2.611, 2.452, 17.347], [7.277, 2.451, 17.326], [2.618, 6.485, 17.352], [-2.047, 6.489, 17.342], [4.947, 2.463, 18.649], [0.282, 2.457, 18.657], [4.946, 6.492, 18.663], [0.284, 6.49, 18.651], [2.589, 0.433, 18.641], [7.285, 0.438, 18.649], [2.649, 4.47, 18.663], [-2.067, 4.468, 18.669], [2.614, 2.453, 19.99], [7.27, 2.448, 19.998], [2.61, 6.487, 19.996], [-2.043, 6.488, 20.006], [6.103, 0.436, 20.651], [1.45, 0.433, 20.689], [6.108, 4.475, 20.684], [1.447, 4.464, 20.666], [3.778, 0.44, 20.628], [8.434, 0.429, 20.692], [3.776, 4.478, 20.705], [-0.882, 4.461, 20.676], [4.942, 2.466, 21.33], [0.278, 2.436, 21.343], [4.949, 6.491, 21.355], [0.273, 6.482, 21.32], [7.26, 2.469, 22.664], [2.612, 2.468, 22.634], [-2.073, 6.476, 22.695], [2.631, 6.495, 22.646], [4.9, 0.449, 22.637], [0.284, 0.416, 22.736], [4.994, 4.49, 22.718], [0.281, 4.446, 22.689]]}, "structure_relaxed_in_r2scan": {"lattice_angstrom": [[9.318, 0.0, 0.0], [-4.659, 8.069, 0.0], [1.564, 3.661, 38.89]], "species": ["Ni", "Ni", "Ni", "Ni", "Ni", "Ni", "Ni", "Ni", "Ni", "Ni", "Ni", "Ni", "Ni", "Ni", "Ni", "Ni", "Sc", "Sc", "Sc", "Ni", "Ni", "Ni", "Sc", "Sc", "N", "N", "N", "N", "N", "N", "N", "N", "N", "Al", "Al", "Al", "Al", "Al", "Al", "Al", "Al", "Al", "N", "N", "N", "N", "N", "N", "N", "N", "N", "Al", "Al", "Al", "Al", "Al", "Al", "Al", "Al", "Al", "N", "N", "N", "N", "N", "N", "N", "N", "N", "Al", "Al", "Al", "Al", "Al", "Al", "Al", "Al", "Al", "N", "N", "N", "N", "N", "N", "N", "N", "N", "Al", "Al", "Al", "Al", "Al", "Al", "Al", "Al", "Al", "N", "N", "N", "N", "N", "N", "N", "N", "N", "Al", "Al", "Al", "Al", "Al", "Al", "Al", "Al", "Al", "N", "N", "N", "N", "N", "N", "N", "N", "N", "Al", "Al", "Al", "Al", "Al", "Al", "Al", "Al", "Al", "N", "N", "N", "N", "N", "N", "N", "N", "N", "Al", "Al", "Al", "Al", "Al", "Al", "Al", "Al", "Al", "N", "N", "N", "N", "N", "N", "N", "N", "N", "Al", "Al", "Al", "Al", "Al", "Al", "Al", "Al", "Al", "N", "N", "N", "N", "N", "N", "N", "N", "N", "Al", "Al", "Al", "Al", "Al", "Al", "Al", "Al", "Al", "Ni", "Ni", "Ni", "Ni", "Ni", "Ni", "Ni", "Ni", "Ni", "Ni", "Ni", "Ni", "Ni", "Ni", "Ni", "Ni", "Ni", "Ni", "Ni", "Ni", "Sc", "Sc", "Sc", "Sc", "Ni", "Ni", "Ni", "Ni", "Ni", "Ni", "Ni", "Ni", "Ni", "Ni", "Ni", "Ni", "Ni", "Ni", "Ni", "Ni", "Sc", "Sc", "Sc", "Sc", "Ni", "Ni", "Ni", "Ni", "Ni", "Ni", "Ni", "Ni", "Ni", "Ni", "Ni", "Ni", "Ni", "Ni", "Ni", "Ni", "Ni", "Ni", "Ni", "Ni", "Sc", "Sc", "Sc", "Sc", "Ni", "Ni", "Ni", "Ni"], "cartesian_positions_angstrom": [[-1.274, 2.803, -14.945], [3.388, 6.867, -14.854], [-1.322, 6.862, -14.854], [3.347, 2.828, -14.719], [-0.125, 4.828, -14.264], [2.149, 0.81, -14.186], [-2.474, 4.797, -14.189], [6.82, 0.812, -14.152], [2.192, 4.867, -14.056], [4.528, 4.869, -14.03], [4.471, 0.795, -13.989], [-0.168, 0.823, -14.012], [1.054, 2.854, -13.548], [-3.579, 6.865, -13.566], [1.003, 6.844, -13.599], [5.614, 2.815, -13.494], [-1.42, 2.878, -12.39], [3.364, 6.818, -12.312], [-1.228, 6.545, -12.22], [0.743, 4.887, -12.122], [5.893, 4.988, -12.054], [5.812, 0.577, -12.051], [3.428, 3.467, -12.038], [1.379, 0.857, -11.782], [-1.618, 8.018, -10.374], [3.136, 5.406, -10.352], [-0.012, 5.404, -10.341], [1.603, 2.594, -10.299], [-0.001, 0.007, -10.295], [6.233, 0.042, -10.223], [4.579, 2.718, -10.228], [-3.086, 5.354, -10.193], [-1.528, 2.714, -10.243], [1.566, 4.473, -9.751], [6.196, 1.862, -9.72], [0.028, 7.193, -9.702], [-1.531, 4.484, -9.671], [4.666, 4.501, -9.643], [3.139, 1.729, -9.615], [-3.136, 7.111, -9.634], [-0.038, 1.813, -9.619], [3.097, 7.198, -9.608], [1.559, 4.473, -7.821], [-0.007, 7.172, -7.793], [6.207, 1.812, -7.778], [-1.541, 4.488, -7.759], [4.649, 4.49, -7.745], [3.104, 1.76, -7.736], [-3.114, 7.169, -7.748], [3.103, 7.172, -7.74], [-0.002, 1.789, -7.743], [0.012, 5.376, -7.191], [4.658, 2.689, -7.178], [6.199, 0.021, -7.19], [7.756, 2.696, -7.174], [1.556, 2.688, -7.18], [3.096, 5.372, -7.17], [-1.554, 8.047, -7.152], [6.215, 5.37, -7.167], [-0.0, -0.002, -7.15], [-0.001, -0.001, -5.262], [-1.555, 2.69, -5.273], [-3.106, 5.376, -5.27], [3.106, -0.009, -5.263], [1.553, 2.692, -5.28], [0.007, 5.38, -5.286], [6.206, 0.003, -5.284], [4.656, 2.689, -5.274], [3.098, 5.378, -5.274], [3.099, 7.173, -4.68], [6.209, 1.795, -4.68], [4.656, 4.481, -4.681], [-3.108, 7.167, -4.672], [-0.001, 1.796, -4.679], [-1.549, 4.483, -4.682], [0.004, 7.17, -4.677], [3.106, 1.792, -4.68], [1.552, 4.481, -4.676], [3.106, 7.173, -2.781], [6.212, 1.793, -2.781], [4.659, 4.483, -2.781], [-3.106, 7.173, -2.781], [0.0, 1.793, -2.781], [-1.553, 4.483, -2.781], [0.0, 7.173, -2.781], [3.106, 1.793, -2.781], [1.553, 4.483, -2.781], [0.0, 0.0, -2.193], [-1.553, 2.69, -2.193], [-3.106, 5.38, -2.193], [3.106, 0.0, -2.193], [1.553, 2.69, -2.193], [0.0, 5.38, -2.193], [6.212, 0.0, -2.193], [4.659, 2.69, -2.193], [3.106, 5.38, -2.193], [0.0, 0.0, -0.294], [-1.553, 2.69, -0.294], [-3.106, 5.38, -0.294], [3.106, 0.0, -0.294], [1.553, 2.69, -0.294], [0.0, 5.38, -0.294], [6.212, 0.0, -0.294], [4.659, 2.69, -0.294], [3.106, 5.38, -0.294], [3.106, 7.173, 0.294], [6.212, 1.793, 0.294], [4.659, 4.483, 0.294], [-3.106, 7.173, 0.294], [0.0, 1.793, 0.294], [-1.553, 4.483, 0.294], [0.0, 7.173, 0.294], [3.106, 1.793, 0.294], [1.553, 4.483, 0.294], [3.106, 7.173, 2.193], [6.212, 1.793, 2.193], [4.659, 4.483, 2.193], [-3.106, 7.173, 2.193], [0.0, 1.793, 2.193], [-1.553, 4.483, 2.193], [0.0, 7.173, 2.193], [3.106, 1.793, 2.193], [1.553, 4.483, 2.193], [0.0, 0.0, 2.781], [-1.553, 2.69, 2.781], [-3.106, 5.38, 2.781], [3.106, 0.0, 2.781], [1.553, 2.69, 2.781], [0.0, 5.38, 2.781], [6.212, 0.0, 2.781], [4.659, 2.69, 2.781], [3.106, 5.38, 2.781], [-0.0, 0.003, 4.679], [-1.553, 2.693, 4.679], [-3.103, 5.379, 4.679], [3.106, 0.002, 4.679], [1.553, 2.693, 4.678], [0.0, 5.375, 4.676], [6.212, 0.002, 4.678], [4.658, 2.69, 4.68], [3.104, 5.382, 4.681], [3.106, 7.175, 5.271], [6.215, 1.796, 5.27], [4.659, 4.486, 5.265], [-3.107, 7.172, 5.266], [0.0, 1.799, 5.27], [-1.55, 4.484, 5.281], [0.001, 7.166, 5.26], [3.102, 1.796, 5.272], [1.551, 4.483, 5.279], [0.002, 7.157, 7.148], [-3.109, 7.171, 7.161], [4.658, 4.488, 7.158], [0.002, 1.804, 7.166], [6.218, 1.796, 7.169], [3.107, 7.179, 7.172], [3.099, 1.795, 7.174], [1.552, 4.484, 7.182], [-1.548, 4.484, 7.187], [-1.542, 8.055, 7.732], [1.535, 8.065, 7.742], [4.66, 2.698, 7.742], [0.006, 0.017, 7.75], [3.108, 5.381, 7.762], [6.208, 5.379, 7.763], [-1.545, 2.689, 7.785], [1.544, 2.694, 7.788], [0.004, 5.382, 7.803], [-1.534, 8.041, 9.614], [1.519, 8.059, 9.633], [4.658, 2.694, 9.632], [0.014, 0.026, 9.646], [3.121, 5.396, 9.66], [6.194, 5.385, 9.663], [-1.541, 2.687, 9.693], [1.544, 2.691, 9.703], [0.014, 5.378, 9.714], [3.131, 1.75, 10.195], [3.109, 7.225, 10.202], [6.177, 1.776, 10.237], [-3.106, 7.195, 10.255], [-1.57, 4.494, 10.324], [4.657, 4.47, 10.311], [1.587, 4.494, 10.339], [-0.006, 7.164, 10.384], [0.009, 1.784, 10.41], [7.351, 2.469, 12.191], [-2.009, 6.468, 12.307], [2.52, 2.486, 12.337], [2.572, 6.418, 12.357], [6.114, 0.425, 12.469], [3.752, 0.46, 12.495], [6.11, 4.462, 12.529], [8.419, 0.39, 12.527], [1.453, 0.415, 12.538], [3.742, 4.446, 12.625], [-0.905, 4.473, 12.703], [1.453, 4.465, 12.763], [4.959, 2.443, 13.042], [4.95, 6.463, 13.121], [0.268, 6.515, 13.145], [0.258, 2.417, 13.189], [4.954, 0.461, 14.544], [0.274, 0.405, 14.576], [4.972, 4.448, 14.578], [0.252, 4.471, 14.679], [7.242, 2.424, 14.657], [-2.057, 6.503, 14.737], [2.648, 2.405, 14.753], [2.622, 6.563, 14.765], [0.274, 2.442, 15.962], [4.958, 2.449, 15.981], [0.278, 6.494, 15.972], [4.949, 6.473, 15.976], [3.777, 0.438, 16.614], [8.439, 0.429, 16.629], [3.779, 4.463, 16.619], [-0.877, 4.468, 16.696], [1.448, 0.429, 16.616], [6.11, 0.432, 16.62], [1.446, 4.467, 16.684], [6.113, 4.462, 16.636], [2.611, 2.448, 17.36], [7.275, 2.446, 17.339], [2.618, 6.482, 17.367], [-2.048, 6.485, 17.359], [4.946, 2.457, 18.671], [0.28, 2.455, 18.678], [4.945, 6.487, 18.685], [0.284, 6.484, 18.673], [2.587, 0.43, 18.657], [7.286, 0.434, 18.664], [2.655, 4.466, 18.683], [-2.07, 4.466, 18.686], [2.613, 2.45, 20.009], [7.27, 2.445, 20.012], [2.61, 6.484, 20.017], [-2.046, 6.485, 20.025], [6.103, 0.433, 20.679], [1.448, 0.429, 20.714], [6.108, 4.471, 20.711], [1.449, 4.462, 20.697], [3.776, 0.436, 20.655], [8.434, 0.429, 20.718], [3.776, 4.476, 20.734], [-0.88, 4.458, 20.701], [4.939, 2.462, 21.357], [0.281, 2.436, 21.372], [4.948, 6.488, 21.383], [0.273, 6.478, 21.35], [7.26, 2.465, 22.678], [2.606, 2.465, 22.668], [-2.075, 6.474, 22.728], [2.63, 6.493, 22.684], [4.9, 0.442, 22.675], [0.285, 0.417, 22.775], [5.003, 4.49, 22.758], [0.282, 4.447, 22.727]]}}], "notes_on_the_results": {"notes": ["in 1 of its 3 cells the two crystals have mixed, so the interface isn't abrupt: the barrier there is that of the mixed layer found, and not of the contact's own crystal and face, and the interface energy includes the heat of that reaction, as far as this thin cell and short search let it go", "the search could add or remove atoms at the chemical potentials given, as if from a reservoir, and the interface energy includes what that gained; had the two crystals been their only source, with pure elements left over, the same cells would give 1.72 J/m², or less if those elements reacted in turn", "the learned potential has no spin; in r²SCAN the moments were started parallel, and some may have turned over; no other start was tried, though another order may lie lower, and the real crystal may be antiferromagnetic or nonmagnetic"]}, "run_times": ["structure search with the learned potential PET-MAD, 3 runs (188 to 258 atoms): 743 to 2,057 s each on 16 vCPUs (AMD EPYC, Intel Xeon).", "r²SCAN relaxation in our DFT code, 3 runs (188 to 258 atoms): 474 to 1,106 s each on 16 vCPUs (AMD EPYC).", "r²SCAN single point in our DFT code (245 atoms): 4,148 s on 60 vCPUs (AMD EPYC).", "r²SCAN single point in our DFT code (188 atoms): 403 s on 16 vCPUs (AMD EPYC).", "r²SCAN single point in our DFT code (258 atoms): 449 s on 60 vCPUs (AMD EPYC).", "r²SCAN relaxation of the bulk contact, strained and unstrained, in our DFT code, 3 runs (6 atoms): 36 to 63 s each on 4 vCPUs (AMD EPYC)."]}